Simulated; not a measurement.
{"formula": "Na3NiCr3S8", "space_group": "R-3m", "property": "altermagnetism and spin splitting", "method": {"name": "r²SCAN", "program": "dft", "known_error": "Its classing of a given order agreed with a second analysis for all 137 antiferromagnets in our tests, so it is as sure as the calculated order and structure."}, "notes": ["These values belong to the calculated collinear order, which may well not be the real one, and another order would have others.", "The remaining notes are on the crystal's structure and ground state.", "r²SCAN can choose the wrong magnetic order, or give one to a crystal that really has none."], "caution": "The crystal's structure or ground state is in some doubt; see the notes after the results.", "structure": {"cell": {"a": 6.988, "c": 19.709}, "sites": [["Na", "9d", 0.5, 0, 0.5], ["Ni", "3a", 0, 0, 0], ["Cr", "9e", 0.5, 0, 0], ["S", "6c", 0, 0, 0.2659], ["S", "18h", 0.1608, 0.8392, 0.0636]], "relaxed_in": "r²SCAN", "starting_structure": "a calculated one from the Alexandria database"}, "values": {"is_altermagnet": false, "largest_spin_moment_within_a_sphere_μB": 2.71}, "ground_state": {"method": "r²SCAN", "program": "dft", "energy_above_hull_meV_per_atom": 40, "magnetic_order": "antiferromagnetic"}, "notes_on_the_results": {"notes": ["In the calculated order, spins are opposed in 1/3 of the Cr–Cr pairs at 3.49 Å. The real crystal's pattern can be another.", "It isn't an altermagnet, since a translation takes one spin's atoms to the other's, which makes the two spins' bands the same at every k-point. None of the orders that were searched is one.", "The remaining notes are on the crystal's structure and ground state.", "In its magnetic order, a distortion strains the crystal by up to 0.2% and shifts atoms by up to 0.02 Å, which is averaged out in the structure that is given.", "Without a U, the gap in r²SCAN of a compound with moments on an open d shell can be several times too narrow."]}}